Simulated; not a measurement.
{"series": "Permittivity and gap: Ruddlesden–Popper A₄Sn₃O₁₀, stress-free", "what_changes": "A", "about": "These values are gathered from the members' own records, and the series may have further members that aren't given here. A pair of members is compared in the methods that have both. The methods disagree on it if two put it in opposite orders, each by more than any stated margin, and it's otherwise too close to tell if one is within that margin. Signs are counted likewise. A percentage is null where the mean size is within the margin. Agreement between methods doesn't show that they're right.", "quantities": [{"quantity": "1000 over the mean static permittivity", "methods_and_checks": ["DFT in VASP at 0 K, in small ordered cells, from structures that the learned potential PET-MAD proposed. Each functional has its own relaxations. A ferroelectric cell's permittivity is that of one frozen domain. So a dopant or strain that makes it more polar can lower it here, and yet raise it at room temperature, by bringing the Curie point nearer. No such permittivity has a check against measurements. Of the checks against measurements that bear on such cells, r²SCAN+rVV10 passed 2 and missed none, as the members' records say."], "members": [{"member": "Ba", "r²SCAN+rVV10": 57.7, "PBEsol": 48.9, "LDA": 52.4}, {"member": "Ca", "note": "Its own record lists a doubt.", "r²SCAN+rVV10": 71.1, "PBEsol": 65.0, "LDA": 69.1}, {"member": "Sr", "note": "Its own record lists a doubt.", "r²SCAN+rVV10": 62.5, "PBEsol": 60.4, "LDA": 63.9}], "agreement": {"margin": 0.6, "all methods": {"on_each_member's_sign": {"agree": 3, "disagree": 0}, "on_each_pair's_order": {"agree": 3, "disagree": 0}}, "PBEsol against r²SCAN+rVV10": {"on_each_member's_sign": {"agree": 3, "disagree": 0}, "on_each_pair's_order": {"agree": 3, "disagree": 0}, "mean_difference": -5.67, "mean_absolute_difference_as_percent_of_the_mean_size": 8.9, "mean_absolute_difference_in_changes_between_members_as_percent_of_their_mean_size": 50.0}, "LDA against r²SCAN+rVV10": {"on_each_member's_sign": {"agree": 3, "disagree": 0}, "on_each_pair's_order": {"agree": 3, "disagree": 0}, "mean_difference": -1.97, "mean_absolute_difference_as_percent_of_the_mean_size": 4.5, "mean_absolute_difference_in_changes_between_members_as_percent_of_their_mean_size": 50.0}}}, {"quantity": "the permittivity between fields of ±1 MV/cm along the most polarisable axis", "methods_and_checks": ["DFT in VASP at 0 K, in small ordered cells, from structures that the learned potential PET-MAD proposed. Each functional has its own relaxations. For such cells it has no check against measurements."], "members": [{"member": "Ba", "r²SCAN+rVV10": 18.4, "PBEsol": 22.2, "LDA": 20.5}, {"member": "Ca", "note": "Its own record lists a doubt.", "r²SCAN+rVV10": 14.6, "PBEsol": 16.6, "LDA": 15.7}, {"member": "Sr", "note": "Its own record lists a doubt.", "r²SCAN+rVV10": 17.3, "PBEsol": 17.7, "LDA": 16.6}], "agreement": {"margin": 0.6, "all methods": {"on_each_member's_sign": {"agree": 3, "disagree": 0}, "on_each_pair's_order": {"agree": 3, "disagree": 0}}, "PBEsol against r²SCAN+rVV10": {"on_each_member's_sign": {"agree": 3, "disagree": 0}, "on_each_pair's_order": {"agree": 3, "disagree": 0}, "mean_difference": 2.07, "mean_absolute_difference_as_percent_of_the_mean_size": 12.3, "mean_absolute_difference_in_changes_between_members_as_percent_of_their_mean_size": 89.5}, "LDA against r²SCAN+rVV10": {"on_each_member's_sign": {"agree": 3, "disagree": 0}, "on_each_pair's_order": {"agree": 3, "disagree": 0}, "mean_difference": 0.833, "mean_absolute_difference_as_percent_of_the_mean_size": 7.8, "mean_absolute_difference_in_changes_between_members_as_percent_of_their_mean_size": 73.7}}}, {"quantity": "the gap, in eV", "methods_and_checks": ["DFT in VASP at 0 K, in small ordered cells, from structures that the learned potential PET-MAD proposed. Each functional has its own relaxations, but for the hybrids and any G₀W₀, which are on the r²SCAN+rVV10 structures. Of the checks against measurements that bear on such cells, HSE06 passed 1 and missed none, as the members' records say."], "members": [{"member": "Ba", "r²SCAN+rVV10": 2.25, "PBEsol": 1.53, "LDA": 1.82, "HSE06": 3.23, "dielectric-dependent hybrid": 3.61}, {"member": "Ca", "note": "Its own record lists a doubt.", "r²SCAN+rVV10": 3.41, "PBEsol": 2.68, "LDA": 2.93, "HSE06": 4.4, "dielectric-dependent hybrid": 5.05}, {"member": "Sr", "note": "Its own record lists a doubt.", "r²SCAN+rVV10": 2.99, "PBEsol": 2.27, "LDA": 2.54, "HSE06": 3.97, "dielectric-dependent hybrid": 4.58}], "agreement": {"margin": 0.02, "all methods": {"on_each_member's_sign": {"agree": 3, "disagree": 0}, "on_each_pair's_order": {"agree": 3, "disagree": 0}}, "PBEsol against r²SCAN+rVV10": {"on_each_member's_sign": {"agree": 3, "disagree": 0}, "on_each_pair's_order": {"agree": 3, "disagree": 0}, "mean_difference": -0.723, "mean_absolute_difference_as_percent_of_the_mean_size": 25.1, "mean_absolute_difference_in_changes_between_members_as_percent_of_their_mean_size": 0.9}, "LDA against r²SCAN+rVV10": {"on_each_member's_sign": {"agree": 3, "disagree": 0}, "on_each_pair's_order": {"agree": 3, "disagree": 0}, "mean_difference": -0.453, "mean_absolute_difference_as_percent_of_the_mean_size": 15.7, "mean_absolute_difference_in_changes_between_members_as_percent_of_their_mean_size": 4.3}, "HSE06 against r²SCAN+rVV10": {"on_each_member's_sign": {"agree": 3, "disagree": 0}, "on_each_pair's_order": {"agree": 3, "disagree": 0}, "mean_difference": 0.983, "mean_absolute_difference_as_percent_of_the_mean_size": 34.1, "mean_absolute_difference_in_changes_between_members_as_percent_of_their_mean_size": 0.9}, "dielectric-dependent hybrid against r²SCAN+rVV10": {"on_each_member's_sign": {"agree": 3, "disagree": 0}, "on_each_pair's_order": {"agree": 3, "disagree": 0}, "mean_difference": 1.53, "mean_absolute_difference_as_percent_of_the_mean_size": 53.1, "mean_absolute_difference_in_changes_between_members_as_percent_of_their_mean_size": 24.1}}}]}